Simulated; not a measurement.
{"series": "A free film of anatase (I4₁/amd) TiO2 with (112) faces, 6 layers of cations thick, at its crystal's own lattice, with both faces ended alike", "what_changes": "the ending", "about": "These values are gathered from the members' own records, and the series may have further members that aren't given here. A pair of members is compared in the methods that have both. The methods disagree on it if two put it in opposite orders, each by more than any stated margin, and it's otherwise too close to tell if one is within that margin. Signs are counted likewise. A percentage is null where the mean size is within the margin. Agreement between methods doesn't show that they're right.", "quantities": [{"quantity": "the film's gap, in eV", "methods_and_checks": [{"for": ["bare"], "about": "Single points, in VASP unless another code is named, on r²SCAN+rVV10 structures that the learned potential PET-MAD searched, at 0 K with static nuclei. One-shot HSE06 is HSE06's energy and levels on r²SCAN+rVV10's orbitals, without self-consistency. The crystals' ionisation energies in HSE06, one-shot or self-consistent, against 9 from photoemission on oxides and GaN: 7% off on average (our mark is 10%), and 3 are too large in size; the changes between them are 71% off (mark 50%), and 24 of 27 go the right way. This missed our marks. A search with twice the effort, from another seed, found a lower form, by over 0.02 J/m², in 0 of 40 bare films that keep their phase. The largest gain was 0.00 J/m², or 0% of their mean surface energy. The records give the forms so found, but a film with no such start may have missed as much. One-shot gaps are wider than self-consistent ones by 10% in TiO2, 32% in CeO2, and within 5% of them in our other compounds that had both."}, {"for": ["1 × (H2O taken up) on each face", "2 × (H2O taken up) on each face", "3 × (H2O taken up) on each face", "4 × (H2O taken up) on each face", "1 × (HF taken up) on each face", "3 × (HF taken up) on each face", "1 × (HCl taken up) on each face", "1 × (NH3 taken up) on each face", "1 × (O replaced by NH) on each face"], "about": "Single points, in VASP unless another code is named, on r²SCAN+rVV10 structures that the learned potential PET-MAD searched, at 0 K with static nuclei. One-shot HSE06 is HSE06's energy and levels on r²SCAN+rVV10's orbitals, without self-consistency. The crystals' ionisation energies in HSE06, one-shot or self-consistent, against 9 from photoemission on oxides and GaN: 7% off on average (our mark is 10%), and 3 are too large in size; the changes between them are 71% off (mark 50%), and 24 of 27 go the right way. This missed our marks. A search with twice the effort, from another seed, found a lower form, by over 0.02 J/m², in 3 of 34 films with an ending or moved ions that keep their phase. The largest gain was 0.09 J/m², or 8% of their mean surface energy. The records give the forms so found, but a film with no such start may have missed as much. With hydrogen on the faces, the levels depend on which of several nearly tied arrangements is lowest. In 33 of our first 94 watered films with several forms, those within 0.1 eV of each other differed by over 0.5 eV in the vacuum's step, and by up to 1.9 eV, or 30% of an ionisation energy. One-shot gaps are wider than self-consistent ones by 10% in TiO2, 32% in CeO2, and within 5% of them in our other compounds that had both."}, {"for": ["1 × (O replaced by 2 F) on each face", "1 × (O replaced by 2 Cl) on each face", "1 × (3 O replaced by 2 N) on each face", "1 × (O added as a peroxide) on each face"], "about": "Single points, in VASP unless another code is named, on r²SCAN+rVV10 structures that the learned potential PET-MAD searched, at 0 K with static nuclei. One-shot HSE06 is HSE06's energy and levels on r²SCAN+rVV10's orbitals, without self-consistency. The crystals' ionisation energies in HSE06, one-shot or self-consistent, against 9 from photoemission on oxides and GaN: 7% off on average (our mark is 10%), and 3 are too large in size; the changes between them are 71% off (mark 50%), and 24 of 27 go the right way. This missed our marks. A search with twice the effort, from another seed, found a lower form, by over 0.02 J/m², in 3 of 34 films with an ending or moved ions that keep their phase. The largest gain was 0.09 J/m², or 8% of their mean surface energy. The records give the forms so found, but a film with no such start may have missed as much. One-shot gaps are wider than self-consistent ones by 10% in TiO2, 32% in CeO2, and within 5% of them in our other compounds that had both."}], "members": [{"member": "bare", "r²SCAN+rVV10": 2.71, "one-shot HSE06": 4.22, "HSE06": 3.84}, {"member": "1 × (H2O taken up) on each face", "r²SCAN+rVV10": 2.69, "one-shot HSE06": 4.22, "HSE06": 3.83}, {"member": "2 × (H2O taken up) on each face", "r²SCAN+rVV10": 2.7, "one-shot HSE06": 4.23, "HSE06": 3.84}, {"member": "3 × (H2O taken up) on each face", "note": "Some of its molecules are on no cation, and its levels depend on how those are turned, so they aren't compared."}, {"member": "4 × (H2O taken up) on each face", "note": "Some of its molecules are on no cation, and its levels depend on how those are turned, so they aren't compared."}, {"member": "1 × (HF taken up) on each face", "r²SCAN+rVV10": 2.74, "one-shot HSE06": 4.27, "HSE06": 3.89}, {"member": "3 × (HF taken up) on each face", "note": "It was cut through a plane of cations, which left at least one face grooved or stepped, with its outer plane only partly filled. Its layers here are equal groups of cations in order of their heights as cut, and one may span two planes. It lies on another cut of the crystal than the one that breaks the fewest bonds, on which it ended higher or left its phase. Like films may lie on either cut, and a difference between them can be mainly due to that. The bare film that its change counts from lies on another cut of the crystal, so that change includes rearranging the film from one cut to the other.", "r²SCAN+rVV10": 2.74, "one-shot HSE06": 4.28, "HSE06": 3.88}, {"member": "1 × (HCl taken up) on each face", "note": "It was cut through a plane of cations, which left at least one face grooved or stepped, with its outer plane only partly filled. Its layers here are equal groups of cations in order of their heights as cut, and one may span two planes. It lies on another cut of the crystal than the one that breaks the fewest bonds, on which it ended higher or left its phase. Like films may lie on either cut, and a difference between them can be mainly due to that. The bare film that its change counts from lies on another cut of the crystal, so that change includes rearranging the film from one cut to the other.", "r²SCAN+rVV10": 2.8, "one-shot HSE06": 4.32, "HSE06": 3.93}, {"member": "1 × (NH3 taken up) on each face", "r²SCAN+rVV10": 2.71, "one-shot HSE06": 4.24, "HSE06": 3.86}, {"member": "1 × (O replaced by 2 F) on each face", "note": "It was cut through a plane of cations, which left at least one face grooved or stepped, with its outer plane only partly filled. Its layers here are equal groups of cations in order of their heights as cut, and one may span two planes. Its faces have since rearranged, and a cation has moved by 1.9 Å. It lies on another cut of the crystal than the one that breaks the fewest bonds, on which it ended higher or left its phase. Like films may lie on either cut, and a difference between them can be mainly due to that. The bare film that its change counts from lies on another cut of the crystal, so that change includes rearranging the film from one cut to the other.", "r²SCAN+rVV10": 2.85, "one-shot HSE06": 4.38, "HSE06": 4.0}, {"member": "1 × (O replaced by 2 Cl) on each face", "note": "It was cut through a plane of cations, which left at least one face grooved or stepped, with its outer plane only partly filled. Its layers here are equal groups of cations in order of their heights as cut, and one may span two planes. Its faces have since rearranged, and a cation has moved by 2.0 Å. It lies on another cut of the crystal than the one that breaks the fewest bonds, on which it ended higher or left its phase. Like films may lie on either cut, and a difference between them can be mainly due to that. The bare film that its change counts from lies on another cut of the crystal, so that change includes rearranging the film from one cut to the other.", "r²SCAN+rVV10": 2.72, "one-shot HSE06": 4.16, "HSE06": 3.76}, {"member": "1 × (O replaced by NH) on each face", "r²SCAN+rVV10": 2.12, "one-shot HSE06": 3.47, "HSE06": 3.11}, {"member": "1 × (3 O replaced by 2 N) on each face", "note": "A film that we count as having left this phase is 0.36 J/m² lower in r²SCAN+rVV10. Any faces with which it leaves its phase are passed over, so its faces needn't be those that it has at other thicknesses.", "r²SCAN+rVV10": 2.63, "one-shot HSE06": 3.98, "HSE06": 3.67}, {"member": "1 × (O added as a peroxide) on each face", "note": "A triplet of the film was tried, and didn't converge.", "r²SCAN+rVV10": 2.56, "one-shot HSE06": 4.16, "HSE06": 3.76}], "agreement": {"margin": 0.05, "all methods": {"on_each_member's_sign": {"agree": 12, "disagree": 0}, "on_each_pair's_order": {"agree": 40, "disagree": 1, "too_close_to_tell": 25}}, "one-shot HSE06 against r²SCAN+rVV10": {"on_each_member's_sign": {"agree": 12, "disagree": 0}, "on_each_pair's_order": {"agree": 40, "disagree": 1, "too_close_to_tell": 25}, "mean_difference": 1.5, "mean_absolute_difference_as_percent_of_the_mean_size": 56.2, "mean_absolute_difference_in_changes_between_members_as_percent_of_their_mean_size": 46.3}, "HSE06 against r²SCAN+rVV10": {"on_each_member's_sign": {"agree": 12, "disagree": 0}, "on_each_pair's_order": {"agree": 40, "disagree": 1, "too_close_to_tell": 25}, "mean_difference": 1.12, "mean_absolute_difference_as_percent_of_the_mean_size": 41.9, "mean_absolute_difference_in_changes_between_members_as_percent_of_their_mean_size": 37.3}}}, {"quantity": "the crystal's ionisation energy through the film's faces, as their mean, in eV", "methods_and_checks": [{"for": ["bare"], "about": "Single points, in VASP unless another code is named, on r²SCAN+rVV10 structures that the learned potential PET-MAD searched, at 0 K with static nuclei. One-shot HSE06 is HSE06's energy and levels on r²SCAN+rVV10's orbitals, without self-consistency. The crystals' ionisation energies in HSE06, one-shot or self-consistent, against 9 from photoemission on oxides and GaN: 7% off on average (our mark is 10%), and 3 are too large in size; the changes between them are 71% off (mark 50%), and 24 of 27 go the right way. This missed our marks. A search with twice the effort, from another seed, found a lower form, by over 0.02 J/m², in 0 of 40 bare films that keep their phase. The largest gain was 0.00 J/m², or 0% of their mean surface energy. The records give the forms so found, but a film with no such start may have missed as much. One-shot gaps are wider than self-consistent ones by 10% in TiO2, 32% in CeO2, and within 5% of them in our other compounds that had both."}, {"for": ["1 × (H2O taken up) on each face", "2 × (H2O taken up) on each face", "3 × (H2O taken up) on each face", "4 × (H2O taken up) on each face", "1 × (HF taken up) on each face", "3 × (HF taken up) on each face", "1 × (HCl taken up) on each face", "1 × (NH3 taken up) on each face", "1 × (O replaced by NH) on each face"], "about": "Single points, in VASP unless another code is named, on r²SCAN+rVV10 structures that the learned potential PET-MAD searched, at 0 K with static nuclei. One-shot HSE06 is HSE06's energy and levels on r²SCAN+rVV10's orbitals, without self-consistency. The crystals' ionisation energies in HSE06, one-shot or self-consistent, against 9 from photoemission on oxides and GaN: 7% off on average (our mark is 10%), and 3 are too large in size; the changes between them are 71% off (mark 50%), and 24 of 27 go the right way. This missed our marks. A search with twice the effort, from another seed, found a lower form, by over 0.02 J/m², in 3 of 34 films with an ending or moved ions that keep their phase. The largest gain was 0.09 J/m², or 8% of their mean surface energy. The records give the forms so found, but a film with no such start may have missed as much. With hydrogen on the faces, the levels depend on which of several nearly tied arrangements is lowest. In 33 of our first 94 watered films with several forms, those within 0.1 eV of each other differed by over 0.5 eV in the vacuum's step, and by up to 1.9 eV, or 30% of an ionisation energy. One-shot gaps are wider than self-consistent ones by 10% in TiO2, 32% in CeO2, and within 5% of them in our other compounds that had both."}, {"for": ["1 × (O replaced by 2 F) on each face", "1 × (O replaced by 2 Cl) on each face", "1 × (3 O replaced by 2 N) on each face", "1 × (O added as a peroxide) on each face"], "about": "Single points, in VASP unless another code is named, on r²SCAN+rVV10 structures that the learned potential PET-MAD searched, at 0 K with static nuclei. One-shot HSE06 is HSE06's energy and levels on r²SCAN+rVV10's orbitals, without self-consistency. The crystals' ionisation energies in HSE06, one-shot or self-consistent, against 9 from photoemission on oxides and GaN: 7% off on average (our mark is 10%), and 3 are too large in size; the changes between them are 71% off (mark 50%), and 24 of 27 go the right way. This missed our marks. A search with twice the effort, from another seed, found a lower form, by over 0.02 J/m², in 3 of 34 films with an ending or moved ions that keep their phase. The largest gain was 0.09 J/m², or 8% of their mean surface energy. The records give the forms so found, but a film with no such start may have missed as much. One-shot gaps are wider than self-consistent ones by 10% in TiO2, 32% in CeO2, and within 5% of them in our other compounds that had both."}], "members": [{"member": "bare", "r²SCAN+rVV10": 8.17, "one-shot HSE06": 8.87, "HSE06": 8.95}, {"member": "1 × (H2O taken up) on each face", "r²SCAN+rVV10": 7.34, "one-shot HSE06": 8.04, "HSE06": 8.1}, {"member": "2 × (H2O taken up) on each face", "r²SCAN+rVV10": 6.59, "one-shot HSE06": 7.28, "HSE06": 7.31}, {"member": "3 × (H2O taken up) on each face", "note": "Some of its molecules are on no cation, and its levels depend on how those are turned, so they aren't compared."}, {"member": "4 × (H2O taken up) on each face", "note": "Some of its molecules are on no cation, and its levels depend on how those are turned, so they aren't compared."}, {"member": "1 × (HF taken up) on each face", "r²SCAN+rVV10": 8.28, "one-shot HSE06": 8.98, "HSE06": 9.08}, {"member": "3 × (HF taken up) on each face", "note": "It was cut through a plane of cations, which left at least one face grooved or stepped, with its outer plane only partly filled. Its layers here are equal groups of cations in order of their heights as cut, and one may span two planes. It lies on another cut of the crystal than the one that breaks the fewest bonds, on which it ended higher or left its phase. Like films may lie on either cut, and a difference between them can be mainly due to that. The bare film that its change counts from lies on another cut of the crystal, so that change includes rearranging the film from one cut to the other.", "r²SCAN+rVV10": 8.55, "one-shot HSE06": 9.25, "HSE06": 9.4}, {"member": "1 × (HCl taken up) on each face", "note": "It was cut through a plane of cations, which left at least one face grooved or stepped, with its outer plane only partly filled. Its layers here are equal groups of cations in order of their heights as cut, and one may span two planes. It lies on another cut of the crystal than the one that breaks the fewest bonds, on which it ended higher or left its phase. Like films may lie on either cut, and a difference between them can be mainly due to that. The bare film that its change counts from lies on another cut of the crystal, so that change includes rearranging the film from one cut to the other.", "r²SCAN+rVV10": 8.63, "one-shot HSE06": 9.33, "HSE06": 9.4}, {"member": "1 × (NH3 taken up) on each face", "r²SCAN+rVV10": 6.27, "one-shot HSE06": 6.96, "HSE06": 7.01}, {"member": "1 × (O replaced by 2 F) on each face", "note": "It was cut through a plane of cations, which left at least one face grooved or stepped, with its outer plane only partly filled. Its layers here are equal groups of cations in order of their heights as cut, and one may span two planes. Its faces have since rearranged, and a cation has moved by 1.9 Å. It lies on another cut of the crystal than the one that breaks the fewest bonds, on which it ended higher or left its phase. Like films may lie on either cut, and a difference between them can be mainly due to that. The bare film that its change counts from lies on another cut of the crystal, so that change includes rearranging the film from one cut to the other.", "r²SCAN+rVV10": 8.73, "one-shot HSE06": 9.43, "HSE06": 9.57}, {"member": "1 × (O replaced by 2 Cl) on each face", "note": "It was cut through a plane of cations, which left at least one face grooved or stepped, with its outer plane only partly filled. Its layers here are equal groups of cations in order of their heights as cut, and one may span two planes. Its faces have since rearranged, and a cation has moved by 2.0 Å. It lies on another cut of the crystal than the one that breaks the fewest bonds, on which it ended higher or left its phase. Like films may lie on either cut, and a difference between them can be mainly due to that. The bare film that its change counts from lies on another cut of the crystal, so that change includes rearranging the film from one cut to the other.", "r²SCAN+rVV10": 8.51, "one-shot HSE06": 9.22, "HSE06": 9.3}, {"member": "1 × (O replaced by NH) on each face", "r²SCAN+rVV10": 7.19, "one-shot HSE06": 7.88, "HSE06": 7.95}, {"member": "1 × (3 O replaced by 2 N) on each face", "note": "A film that we count as having left this phase is 0.36 J/m² lower in r²SCAN+rVV10. Any faces with which it leaves its phase are passed over, so its faces needn't be those that it has at other thicknesses.", "r²SCAN+rVV10": 7.1, "one-shot HSE06": 7.79, "HSE06": 7.79}, {"member": "1 × (O added as a peroxide) on each face", "note": "A triplet of the film was tried, and didn't converge.", "r²SCAN+rVV10": 8.25, "one-shot HSE06": 8.95, "HSE06": 9.06}], "agreement": {"margin": 0.05, "all methods": {"on_each_member's_sign": {"agree": 12, "disagree": 0}, "on_each_pair's_order": {"agree": 63, "disagree": 0, "too_close_to_tell": 3}}, "one-shot HSE06 against r²SCAN+rVV10": {"on_each_member's_sign": {"agree": 12, "disagree": 0}, "on_each_pair's_order": {"agree": 64, "disagree": 0, "too_close_to_tell": 2}, "mean_difference": 0.697, "mean_absolute_difference_as_percent_of_the_mean_size": 8.9, "mean_absolute_difference_in_changes_between_members_as_percent_of_their_mean_size": 0.7}, "HSE06 against r²SCAN+rVV10": {"on_each_member's_sign": {"agree": 12, "disagree": 0}, "on_each_pair's_order": {"agree": 63, "disagree": 0, "too_close_to_tell": 3}, "mean_difference": 0.776, "mean_absolute_difference_as_percent_of_the_mean_size": 9.9, "mean_absolute_difference_in_changes_between_members_as_percent_of_their_mean_size": 5.6}}}, {"quantity": "the mean surface stress, in N/m", "methods_and_checks": [{"for": ["bare"], "about": "Single points, in VASP unless another code is named, on r²SCAN+rVV10 structures that the learned potential PET-MAD searched, at 0 K with static nuclei. One-shot HSE06 is HSE06's energy and levels on r²SCAN+rVV10's orbitals, without self-consistency. It hasn't been checked against measurements. A search with twice the effort, from another seed, found a lower form, by over 0.02 J/m², in 0 of 40 bare films that keep their phase. The largest gain was 0.00 J/m², or 0% of their mean surface energy. The records give the forms so found, but a film with no such start may have missed as much."}, {"for": ["1 × (H2O taken up) on each face", "2 × (H2O taken up) on each face", "3 × (H2O taken up) on each face", "4 × (H2O taken up) on each face", "1 × (HF taken up) on each face", "3 × (HF taken up) on each face", "1 × (HCl taken up) on each face", "1 × (NH3 taken up) on each face", "1 × (O replaced by 2 F) on each face", "1 × (O replaced by 2 Cl) on each face", "1 × (O replaced by NH) on each face", "1 × (3 O replaced by 2 N) on each face", "1 × (O added as a peroxide) on each face"], "about": "Single points, in VASP unless another code is named, on r²SCAN+rVV10 structures that the learned potential PET-MAD searched, at 0 K with static nuclei. One-shot HSE06 is HSE06's energy and levels on r²SCAN+rVV10's orbitals, without self-consistency. It hasn't been checked against measurements. A search with twice the effort, from another seed, found a lower form, by over 0.02 J/m², in 3 of 34 films with an ending or moved ions that keep their phase. The largest gain was 0.09 J/m², or 8% of their mean surface energy. The records give the forms so found, but a film with no such start may have missed as much."}], "members": [{"member": "bare", "r²SCAN+rVV10": -0.75}, {"member": "1 × (H2O taken up) on each face", "r²SCAN+rVV10": 0.09}, {"member": "2 × (H2O taken up) on each face", "r²SCAN+rVV10": 0.31}, {"member": "3 × (H2O taken up) on each face", "note": "Some of its molecules are on no cation, and its levels depend on how those are turned, so they aren't compared.", "r²SCAN+rVV10": 0.26}, {"member": "4 × (H2O taken up) on each face", "note": "Some of its molecules are on no cation, and its levels depend on how those are turned, so they aren't compared.", "r²SCAN+rVV10": 0.47}, {"member": "1 × (HF taken up) on each face", "r²SCAN+rVV10": -0.03}, {"member": "3 × (HF taken up) on each face", "note": "It was cut through a plane of cations, which left at least one face grooved or stepped, with its outer plane only partly filled. Its layers here are equal groups of cations in order of their heights as cut, and one may span two planes. It lies on another cut of the crystal than the one that breaks the fewest bonds, on which it ended higher or left its phase. Like films may lie on either cut, and a difference between them can be mainly due to that. The bare film that its change counts from lies on another cut of the crystal, so that change includes rearranging the film from one cut to the other.", "r²SCAN+rVV10": 0.82}, {"member": "1 × (HCl taken up) on each face", "note": "It was cut through a plane of cations, which left at least one face grooved or stepped, with its outer plane only partly filled. Its layers here are equal groups of cations in order of their heights as cut, and one may span two planes. It lies on another cut of the crystal than the one that breaks the fewest bonds, on which it ended higher or left its phase. Like films may lie on either cut, and a difference between them can be mainly due to that. The bare film that its change counts from lies on another cut of the crystal, so that change includes rearranging the film from one cut to the other.", "r²SCAN+rVV10": 0.34}, {"member": "1 × (NH3 taken up) on each face", "r²SCAN+rVV10": -0.63}, {"member": "1 × (O replaced by 2 F) on each face", "note": "It was cut through a plane of cations, which left at least one face grooved or stepped, with its outer plane only partly filled. Its layers here are equal groups of cations in order of their heights as cut, and one may span two planes. Its faces have since rearranged, and a cation has moved by 1.9 Å. It lies on another cut of the crystal than the one that breaks the fewest bonds, on which it ended higher or left its phase. Like films may lie on either cut, and a difference between them can be mainly due to that. The bare film that its change counts from lies on another cut of the crystal, so that change includes rearranging the film from one cut to the other.", "r²SCAN+rVV10": 1.29}, {"member": "1 × (O replaced by 2 Cl) on each face", "note": "It was cut through a plane of cations, which left at least one face grooved or stepped, with its outer plane only partly filled. Its layers here are equal groups of cations in order of their heights as cut, and one may span two planes. Its faces have since rearranged, and a cation has moved by 2.0 Å. It lies on another cut of the crystal than the one that breaks the fewest bonds, on which it ended higher or left its phase. Like films may lie on either cut, and a difference between them can be mainly due to that. The bare film that its change counts from lies on another cut of the crystal, so that change includes rearranging the film from one cut to the other.", "r²SCAN+rVV10": 0.17}, {"member": "1 × (O replaced by NH) on each face", "r²SCAN+rVV10": -1.11}, {"member": "1 × (3 O replaced by 2 N) on each face", "note": "A film that we count as having left this phase is 0.36 J/m² lower in r²SCAN+rVV10. Any faces with which it leaves its phase are passed over, so its faces needn't be those that it has at other thicknesses.", "r²SCAN+rVV10": 5.88}, {"member": "1 × (O added as a peroxide) on each face", "note": "A triplet of the film was tried, and didn't converge.", "r²SCAN+rVV10": -0.61}]}, {"quantity": "the mean surface energy of its two faces, against free H2O at 0 K, in J/m²", "methods_and_checks": ["Single points, in VASP unless another code is named, on r²SCAN+rVV10 structures that the learned potential PET-MAD searched, at 0 K with static nuclei. One-shot HSE06 is HSE06's energy and levels on r²SCAN+rVV10's orbitals, without self-consistency. r²SCAN+rVV10's adsorption energies of water, with no vibrations, against 10 heats measured on oxides' powders: 39% off on average (our mark is 25%), and 10 are too large in size; the changes between them are 59% off (mark 50%), and 26 of 33 go the right way. This missed our marks. r²SCAN+rVV10's adsorption energies of water and ammonia, with no vibrations, against 6 from thermal desorption off single faces of TiO2 and MgO: 24% off on average (our mark is 25%), and 5 are too large in size; the changes between them are 40% off (mark 50%), and 6 of 6 go the right way. This met our marks. r²SCAN+rVV10's surface energies with water, against 7 measured on powders: 62% off on average (our mark is 25%), and 0 are too large in size; the changes between them are 92% off (mark 50%), and 13 of 17 go the right way. This missed our marks. A search with twice the effort, from another seed, found a lower form, by over 0.02 J/m², in 3 of 34 films with an ending or moved ions that keep their phase. The largest gain was 0.09 J/m², or 8% of their mean surface energy. The records give the forms so found, but a film with no such start may have missed as much."], "members": [{"member": "1 × (H2O taken up) on each face", "r²SCAN+rVV10": 0.417, "r²SCAN": 0.308, "PBEsol": 0.216, "LDA": 0.217, "one-shot HSE06": 0.283, "HSE06": 0.29}, {"member": "2 × (H2O taken up) on each face", "r²SCAN+rVV10": -0.3, "r²SCAN": -0.316, "PBEsol": -0.379, "LDA": -0.617, "one-shot HSE06": -0.212, "HSE06": -0.21}, {"member": "3 × (H2O taken up) on each face", "note": "Some of its molecules are on no cation, and its levels depend on how those are turned, so they aren't compared.", "r²SCAN+rVV10": -0.669, "r²SCAN": -0.63, "PBEsol": -0.72, "LDA": -1.109, "one-shot HSE06": -0.461, "HSE06": -0.463}, {"member": "4 × (H2O taken up) on each face", "note": "Some of its molecules are on no cation, and its levels depend on how those are turned, so they aren't compared.", "r²SCAN+rVV10": -1.116, "r²SCAN": -1.02, "PBEsol": -1.136, "LDA": -1.71, "one-shot HSE06": -0.787, "HSE06": -0.795}], "agreement": {"margin": 0.02, "all methods": {"on_each_member's_sign": {"agree": 4, "disagree": 0}, "on_each_pair's_order": {"agree": 6, "disagree": 0}}, "r²SCAN against r²SCAN+rVV10": {"on_each_member's_sign": {"agree": 4, "disagree": 0}, "on_each_pair's_order": {"agree": 6, "disagree": 0}, "mean_difference": 0.0025, "mean_absolute_difference_as_percent_of_the_mean_size": 10.4, "mean_absolute_difference_in_changes_between_members_as_percent_of_their_mean_size": 13.5}, "PBEsol against r²SCAN+rVV10": {"on_each_member's_sign": {"agree": 4, "disagree": 0}, "on_each_pair's_order": {"agree": 6, "disagree": 0}, "mean_difference": -0.0877, "mean_absolute_difference_as_percent_of_the_mean_size": 14.0, "mean_absolute_difference_in_changes_between_members_as_percent_of_their_mean_size": 11.5}, "LDA against r²SCAN+rVV10": {"on_each_member's_sign": {"agree": 4, "disagree": 0}, "on_each_pair's_order": {"agree": 6, "disagree": 0}, "mean_difference": -0.388, "mean_absolute_difference_as_percent_of_the_mean_size": 62.0, "mean_absolute_difference_in_changes_between_members_as_percent_of_their_mean_size": 26.3}, "one-shot HSE06 against r²SCAN+rVV10": {"on_each_member's_sign": {"agree": 4, "disagree": 0}, "on_each_pair's_order": {"agree": 6, "disagree": 0}, "mean_difference": 0.123, "mean_absolute_difference_as_percent_of_the_mean_size": 30.3, "mean_absolute_difference_in_changes_between_members_as_percent_of_their_mean_size": 30.4}, "HSE06 against r²SCAN+rVV10": {"on_each_member's_sign": {"agree": 4, "disagree": 0}, "on_each_pair's_order": {"agree": 6, "disagree": 0}, "mean_difference": 0.123, "mean_absolute_difference_as_percent_of_the_mean_size": 29.7, "mean_absolute_difference_in_changes_between_members_as_percent_of_their_mean_size": 29.4}}}, {"quantity": "the film's energy over the compound's usual crystal, against free H2O at 0 K, in meV per cation", "methods_and_checks": ["Single points, in VASP unless another code is named, on r²SCAN+rVV10 structures that the learned potential PET-MAD searched, at 0 K with static nuclei. One-shot HSE06 is HSE06's energy and levels on r²SCAN+rVV10's orbitals, without self-consistency. r²SCAN+rVV10's adsorption energies of water, with no vibrations, against 10 heats measured on oxides' powders: 39% off on average (our mark is 25%), and 10 are too large in size; the changes between them are 59% off (mark 50%), and 26 of 33 go the right way. This missed our marks. r²SCAN+rVV10's adsorption energies of water and ammonia, with no vibrations, against 6 from thermal desorption off single faces of TiO2 and MgO: 24% off on average (our mark is 25%), and 5 are too large in size; the changes between them are 40% off (mark 50%), and 6 of 6 go the right way. This met our marks. r²SCAN+rVV10's surface energies with water, against 7 measured on powders: 62% off on average (our mark is 25%), and 0 are too large in size; the changes between them are 92% off (mark 50%), and 13 of 17 go the right way. This missed our marks. A search with twice the effort, from another seed, found a lower form, by over 0.02 J/m², in 3 of 34 films with an ending or moved ions that keep their phase. The largest gain was 0.09 J/m², or 8% of their mean surface energy. The records give the forms so found, but a film with no such start may have missed as much."], "members": [{"member": "1 × (H2O taken up) on each face", "r²SCAN+rVV10": 122.1, "r²SCAN": 50.8, "PBEsol": 2.1, "LDA": 30.0, "one-shot HSE06": -4.7, "HSE06": -3.7}, {"member": "2 × (H2O taken up) on each face", "r²SCAN+rVV10": -95.3, "r²SCAN": -138.3, "PBEsol": -178.3, "LDA": -223.1, "one-shot HSE06": -154.9, "HSE06": -155.4}, {"member": "3 × (H2O taken up) on each face", "note": "Some of its molecules are on no cation, and its levels depend on how those are turned, so they aren't compared.", "r²SCAN+rVV10": -207.2, "r²SCAN": -233.6, "PBEsol": -281.8, "LDA": -372.1, "one-shot HSE06": -230.4, "HSE06": -232.1}, {"member": "4 × (H2O taken up) on each face", "note": "Some of its molecules are on no cation, and its levels depend on how those are turned, so they aren't compared.", "r²SCAN+rVV10": -342.9, "r²SCAN": -351.8, "PBEsol": -408.0, "LDA": -554.4, "one-shot HSE06": -329.3, "HSE06": -332.7}], "agreement": {"margin": 3.0, "all methods": {"on_each_member's_sign": {"agree": 3, "disagree": 1}, "on_each_pair's_order": {"agree": 6, "disagree": 0}}, "r²SCAN against r²SCAN+rVV10": {"on_each_member's_sign": {"agree": 4, "disagree": 0}, "on_each_pair's_order": {"agree": 6, "disagree": 0}, "mean_difference": -37.4, "mean_absolute_difference_as_percent_of_the_mean_size": 19.5, "mean_absolute_difference_in_changes_between_members_as_percent_of_their_mean_size": 13.5}, "PBEsol against r²SCAN+rVV10": {"on_each_member's_sign": {"agree": 3, "disagree": 0, "too_close_to_tell": 1}, "on_each_pair's_order": {"agree": 6, "disagree": 0}, "mean_difference": -85.7, "mean_absolute_difference_as_percent_of_the_mean_size": 44.7, "mean_absolute_difference_in_changes_between_members_as_percent_of_their_mean_size": 11.5}, "LDA against r²SCAN+rVV10": {"on_each_member's_sign": {"agree": 4, "disagree": 0}, "on_each_pair's_order": {"agree": 6, "disagree": 0}, "mean_difference": -149.0, "mean_absolute_difference_as_percent_of_the_mean_size": 77.7, "mean_absolute_difference_in_changes_between_members_as_percent_of_their_mean_size": 26.2}, "one-shot HSE06 against r²SCAN+rVV10": {"on_each_member's_sign": {"agree": 3, "disagree": 1}, "on_each_pair's_order": {"agree": 6, "disagree": 0}, "mean_difference": -49.0, "mean_absolute_difference_as_percent_of_the_mean_size": 29.1, "mean_absolute_difference_in_changes_between_members_as_percent_of_their_mean_size": 30.4}, "HSE06 against r²SCAN+rVV10": {"on_each_member's_sign": {"agree": 3, "disagree": 1}, "on_each_pair's_order": {"agree": 6, "disagree": 0}, "mean_difference": -50.2, "mean_absolute_difference_as_percent_of_the_mean_size": 28.8, "mean_absolute_difference_in_changes_between_members_as_percent_of_their_mean_size": 29.4}}}, {"quantity": "the energy of the change from the bare film, against free H2O at 0 K, in eV for each (H2O taken up)", "methods_and_checks": ["Single points, in VASP unless another code is named, on r²SCAN+rVV10 structures that the learned potential PET-MAD searched, at 0 K with static nuclei. One-shot HSE06 is HSE06's energy and levels on r²SCAN+rVV10's orbitals, without self-consistency. r²SCAN+rVV10's adsorption energies of water, with no vibrations, against 10 heats measured on oxides' powders: 39% off on average (our mark is 25%), and 10 are too large in size; the changes between them are 59% off (mark 50%), and 26 of 33 go the right way. This missed our marks. r²SCAN+rVV10's adsorption energies of water and ammonia, with no vibrations, against 6 from thermal desorption off single faces of TiO2 and MgO: 24% off on average (our mark is 25%), and 5 are too large in size; the changes between them are 40% off (mark 50%), and 6 of 6 go the right way. This met our marks. r²SCAN+rVV10's surface energies with water, against 7 measured on powders: 62% off on average (our mark is 25%), and 0 are too large in size; the changes between them are 92% off (mark 50%), and 13 of 17 go the right way. This missed our marks. A search with twice the effort, from another seed, found a lower form, by over 0.02 J/m², in 3 of 34 films with an ending or moved ions that keep their phase. The largest gain was 0.09 J/m², or 8% of their mean surface energy. The records give the forms so found, but a film with no such start may have missed as much."], "members": [{"member": "1 × (H2O taken up) on each face", "r²SCAN+rVV10": -1.389, "r²SCAN": -1.24, "PBEsol": -1.204, "LDA": -1.586, "one-shot HSE06": -1.048, "HSE06": -1.059}, {"member": "2 × (H2O taken up) on each face", "r²SCAN+rVV10": -1.347, "r²SCAN": -1.187, "PBEsol": -1.143, "LDA": -1.552, "one-shot HSE06": -0.974, "HSE06": -0.985}, {"member": "3 × (H2O taken up) on each face", "note": "Some of its molecules are on no cation, and its levels depend on how those are turned, so they aren't compared.", "r²SCAN+rVV10": -1.122, "r²SCAN": -0.982, "PBEsol": -0.969, "LDA": -1.333, "one-shot HSE06": -0.8, "HSE06": -0.81}, {"member": "4 × (H2O taken up) on each face", "note": "Some of its molecules are on no cation, and its levels depend on how those are turned, so they aren't compared.", "r²SCAN+rVV10": -1.045, "r²SCAN": -0.914, "PBEsol": -0.916, "LDA": -1.273, "one-shot HSE06": -0.749, "HSE06": -0.758}], "agreement": {"margin": 0.03, "all methods": {"on_each_member's_sign": {"agree": 4, "disagree": 0}, "on_each_pair's_order": {"agree": 6, "disagree": 0}}, "r²SCAN against r²SCAN+rVV10": {"on_each_member's_sign": {"agree": 4, "disagree": 0}, "on_each_pair's_order": {"agree": 6, "disagree": 0}, "mean_difference": 0.145, "mean_absolute_difference_as_percent_of_the_mean_size": 11.8, "mean_absolute_difference_in_changes_between_members_as_percent_of_their_mean_size": 7.6}, "PBEsol against r²SCAN+rVV10": {"on_each_member's_sign": {"agree": 4, "disagree": 0}, "on_each_pair's_order": {"agree": 6, "disagree": 0}, "mean_difference": 0.168, "mean_absolute_difference_as_percent_of_the_mean_size": 13.7, "mean_absolute_difference_in_changes_between_members_as_percent_of_their_mean_size": 20.4}, "LDA against r²SCAN+rVV10": {"on_each_member's_sign": {"agree": 4, "disagree": 0}, "on_each_pair's_order": {"agree": 6, "disagree": 0}, "mean_difference": -0.21, "mean_absolute_difference_as_percent_of_the_mean_size": 17.2, "mean_absolute_difference_in_changes_between_members_as_percent_of_their_mean_size": 7.9}, "one-shot HSE06 against r²SCAN+rVV10": {"on_each_member's_sign": {"agree": 4, "disagree": 0}, "on_each_pair's_order": {"agree": 6, "disagree": 0}, "mean_difference": 0.333, "mean_absolute_difference_as_percent_of_the_mean_size": 27.2, "mean_absolute_difference_in_changes_between_members_as_percent_of_their_mean_size": 19.9}, "HSE06 against r²SCAN+rVV10": {"on_each_member's_sign": {"agree": 4, "disagree": 0}, "on_each_pair's_order": {"agree": 6, "disagree": 0}, "mean_difference": 0.323, "mean_absolute_difference_as_percent_of_the_mean_size": 26.3, "mean_absolute_difference_in_changes_between_members_as_percent_of_their_mean_size": 19.3}}}, {"quantity": "the mean surface energy of its two faces, against free HF at 0 K, in J/m²", "methods_and_checks": ["Single points, in VASP unless another code is named, on r²SCAN+rVV10 structures that the learned potential PET-MAD searched, at 0 K with static nuclei. One-shot HSE06 is HSE06's energy and levels on r²SCAN+rVV10's orbitals, without self-consistency. It hasn't been checked against measurements. A search with twice the effort, from another seed, found a lower form, by over 0.02 J/m², in 3 of 34 films with an ending or moved ions that keep their phase. The largest gain was 0.09 J/m², or 8% of their mean surface energy. The records give the forms so found, but a film with no such start may have missed as much."], "members": [{"member": "1 × (HF taken up) on each face", "r²SCAN+rVV10": 0.231, "r²SCAN": 0.101, "PBEsol": 0.058, "LDA": 0.085, "one-shot HSE06": 0.073, "HSE06": 0.078}, {"member": "3 × (HF taken up) on each face", "note": "It was cut through a plane of cations, which left at least one face grooved or stepped, with its outer plane only partly filled. Its layers here are equal groups of cations in order of their heights as cut, and one may span two planes. It lies on another cut of the crystal than the one that breaks the fewest bonds, on which it ended higher or left its phase. Like films may lie on either cut, and a difference between them can be mainly due to that. The bare film that its change counts from lies on another cut of the crystal, so that change includes rearranging the film from one cut to the other.", "r²SCAN+rVV10": -1.185, "r²SCAN": -1.23, "PBEsol": -1.137, "LDA": -1.382, "one-shot HSE06": -1.081, "HSE06": -1.086}], "agreement": {"margin": 0.02, "all methods": {"on_each_member's_sign": {"agree": 2, "disagree": 0}, "on_each_pair's_order": {"agree": 1, "disagree": 0}}, "r²SCAN against r²SCAN+rVV10": {"on_each_member's_sign": {"agree": 2, "disagree": 0}, "on_each_pair's_order": {"agree": 1, "disagree": 0}, "mean_difference": -0.0875, "mean_absolute_difference_as_percent_of_the_mean_size": 12.4, "mean_absolute_difference_in_changes_between_members_as_percent_of_their_mean_size": 6.0}, "PBEsol against r²SCAN+rVV10": {"on_each_member's_sign": {"agree": 2, "disagree": 0}, "on_each_pair's_order": {"agree": 1, "disagree": 0}, "mean_difference": -0.0625, "mean_absolute_difference_as_percent_of_the_mean_size": 15.6, "mean_absolute_difference_in_changes_between_members_as_percent_of_their_mean_size": 15.6}, "LDA against r²SCAN+rVV10": {"on_each_member's_sign": {"agree": 2, "disagree": 0}, "on_each_pair's_order": {"agree": 1, "disagree": 0}, "mean_difference": -0.171, "mean_absolute_difference_as_percent_of_the_mean_size": 24.2, "mean_absolute_difference_in_changes_between_members_as_percent_of_their_mean_size": 3.6}, "one-shot HSE06 against r²SCAN+rVV10": {"on_each_member's_sign": {"agree": 2, "disagree": 0}, "on_each_pair's_order": {"agree": 1, "disagree": 0}, "mean_difference": -0.027, "mean_absolute_difference_as_percent_of_the_mean_size": 18.5, "mean_absolute_difference_in_changes_between_members_as_percent_of_their_mean_size": 18.5}, "HSE06 against r²SCAN+rVV10": {"on_each_member's_sign": {"agree": 2, "disagree": 0}, "on_each_pair's_order": {"agree": 1, "disagree": 0}, "mean_difference": -0.027, "mean_absolute_difference_as_percent_of_the_mean_size": 17.8, "mean_absolute_difference_in_changes_between_members_as_percent_of_their_mean_size": 17.8}}}, {"quantity": "the film's energy over the compound's usual crystal, against free HF at 0 K, in meV per cation", "methods_and_checks": ["Single points, in VASP unless another code is named, on r²SCAN+rVV10 structures that the learned potential PET-MAD searched, at 0 K with static nuclei. One-shot HSE06 is HSE06's energy and levels on r²SCAN+rVV10's orbitals, without self-consistency. It hasn't been checked against measurements. A search with twice the effort, from another seed, found a lower form, by over 0.02 J/m², in 3 of 34 films with an ending or moved ions that keep their phase. The largest gain was 0.09 J/m², or 8% of their mean surface energy. The records give the forms so found, but a film with no such start may have missed as much."], "members": [{"member": "1 × (HF taken up) on each face", "r²SCAN+rVV10": 65.7, "r²SCAN": -11.8, "PBEsol": -45.8, "LDA": -9.9, "one-shot HSE06": -68.5, "HSE06": -68.1}, {"member": "3 × (HF taken up) on each face", "note": "It was cut through a plane of cations, which left at least one face grooved or stepped, with its outer plane only partly filled. Its layers here are equal groups of cations in order of their heights as cut, and one may span two planes. It lies on another cut of the crystal than the one that breaks the fewest bonds, on which it ended higher or left its phase. Like films may lie on either cut, and a difference between them can be mainly due to that. The bare film that its change counts from lies on another cut of the crystal, so that change includes rearranging the film from one cut to the other.", "r²SCAN+rVV10": -363.8, "r²SCAN": -415.5, "PBEsol": -408.3, "LDA": -455.0, "one-shot HSE06": -418.3, "HSE06": -421.0}], "agreement": {"margin": 3.0, "all methods": {"on_each_member's_sign": {"agree": 1, "disagree": 1}, "on_each_pair's_order": {"agree": 1, "disagree": 0}}, "r²SCAN against r²SCAN+rVV10": {"on_each_member's_sign": {"agree": 1, "disagree": 1}, "on_each_pair's_order": {"agree": 1, "disagree": 0}, "mean_difference": -64.6, "mean_absolute_difference_as_percent_of_the_mean_size": 30.1, "mean_absolute_difference_in_changes_between_members_as_percent_of_their_mean_size": 6.0}, "PBEsol against r²SCAN+rVV10": {"on_each_member's_sign": {"agree": 1, "disagree": 1}, "on_each_pair's_order": {"agree": 1, "disagree": 0}, "mean_difference": -78.0, "mean_absolute_difference_as_percent_of_the_mean_size": 36.3, "mean_absolute_difference_in_changes_between_members_as_percent_of_their_mean_size": 15.6}, "LDA against r²SCAN+rVV10": {"on_each_member's_sign": {"agree": 1, "disagree": 1}, "on_each_pair's_order": {"agree": 1, "disagree": 0}, "mean_difference": -83.4, "mean_absolute_difference_as_percent_of_the_mean_size": 38.8, "mean_absolute_difference_in_changes_between_members_as_percent_of_their_mean_size": 3.6}, "one-shot HSE06 against r²SCAN+rVV10": {"on_each_member's_sign": {"agree": 1, "disagree": 1}, "on_each_pair's_order": {"agree": 1, "disagree": 0}, "mean_difference": -94.3, "mean_absolute_difference_as_percent_of_the_mean_size": 43.9, "mean_absolute_difference_in_changes_between_members_as_percent_of_their_mean_size": 18.6}, "HSE06 against r²SCAN+rVV10": {"on_each_member's_sign": {"agree": 1, "disagree": 1}, "on_each_pair's_order": {"agree": 1, "disagree": 0}, "mean_difference": -95.5, "mean_absolute_difference_as_percent_of_the_mean_size": 44.5, "mean_absolute_difference_in_changes_between_members_as_percent_of_their_mean_size": 17.8}}}, {"quantity": "the energy of the change from the bare film, against free HF at 0 K, in eV for each (HF taken up)", "methods_and_checks": ["Single points, in VASP unless another code is named, on r²SCAN+rVV10 structures that the learned potential PET-MAD searched, at 0 K with static nuclei. One-shot HSE06 is HSE06's energy and levels on r²SCAN+rVV10's orbitals, without self-consistency. It hasn't been checked against measurements. A search with twice the effort, from another seed, found a lower form, by over 0.02 J/m², in 3 of 34 films with an ending or moved ions that keep their phase. The largest gain was 0.09 J/m², or 8% of their mean surface energy. The records give the forms so found, but a film with no such start may have missed as much."], "members": [{"member": "1 × (HF taken up) on each face", "r²SCAN+rVV10": -1.728, "r²SCAN": -1.616, "PBEsol": -1.491, "LDA": -1.826, "one-shot HSE06": -1.43, "HSE06": -1.445}, {"member": "3 × (HF taken up) on each face", "note": "It was cut through a plane of cations, which left at least one face grooved or stepped, with its outer plane only partly filled. Its layers here are equal groups of cations in order of their heights as cut, and one may span two planes. It lies on another cut of the crystal than the one that breaks the fewest bonds, on which it ended higher or left its phase. Like films may lie on either cut, and a difference between them can be mainly due to that. The bare film that its change counts from lies on another cut of the crystal, so that change includes rearranging the film from one cut to the other.", "r²SCAN+rVV10": -1.435, "r²SCAN": -1.346, "PBEsol": -1.222, "LDA": -1.499, "one-shot HSE06": -1.176, "HSE06": -1.188}], "agreement": {"margin": 0.03, "all methods": {"on_each_member's_sign": {"agree": 2, "disagree": 0}, "on_each_pair's_order": {"agree": 1, "disagree": 0}}, "r²SCAN against r²SCAN+rVV10": {"on_each_member's_sign": {"agree": 2, "disagree": 0}, "on_each_pair's_order": {"agree": 1, "disagree": 0}, "mean_difference": 0.1, "mean_absolute_difference_as_percent_of_the_mean_size": 6.4, "mean_absolute_difference_in_changes_between_members_as_percent_of_their_mean_size": 7.8}, "PBEsol against r²SCAN+rVV10": {"on_each_member's_sign": {"agree": 2, "disagree": 0}, "on_each_pair's_order": {"agree": 1, "disagree": 0}, "mean_difference": 0.225, "mean_absolute_difference_as_percent_of_the_mean_size": 14.2, "mean_absolute_difference_in_changes_between_members_as_percent_of_their_mean_size": 8.2}, "LDA against r²SCAN+rVV10": {"on_each_member's_sign": {"agree": 2, "disagree": 0}, "on_each_pair's_order": {"agree": 1, "disagree": 0}, "mean_difference": -0.081, "mean_absolute_difference_as_percent_of_the_mean_size": 5.1, "mean_absolute_difference_in_changes_between_members_as_percent_of_their_mean_size": 11.6}, "one-shot HSE06 against r²SCAN+rVV10": {"on_each_member's_sign": {"agree": 2, "disagree": 0}, "on_each_pair's_order": {"agree": 1, "disagree": 0}, "mean_difference": 0.279, "mean_absolute_difference_as_percent_of_the_mean_size": 17.6, "mean_absolute_difference_in_changes_between_members_as_percent_of_their_mean_size": 13.3}, "HSE06 against r²SCAN+rVV10": {"on_each_member's_sign": {"agree": 2, "disagree": 0}, "on_each_pair's_order": {"agree": 1, "disagree": 0}, "mean_difference": 0.265, "mean_absolute_difference_as_percent_of_the_mean_size": 16.8, "mean_absolute_difference_in_changes_between_members_as_percent_of_their_mean_size": 12.3}}}, {"quantity": "the mean surface energy of its two faces, against free NH3 and H2O at 0 K, in J/m²", "methods_and_checks": ["Single points, in VASP unless another code is named, on r²SCAN+rVV10 structures that the learned potential PET-MAD searched, at 0 K with static nuclei. One-shot HSE06 is HSE06's energy and levels on r²SCAN+rVV10's orbitals, without self-consistency. It hasn't been checked against measurements. A search with twice the effort, from another seed, found a lower form, by over 0.02 J/m², in 3 of 34 films with an ending or moved ions that keep their phase. The largest gain was 0.09 J/m², or 8% of their mean surface energy. The records give the forms so found, but a film with no such start may have missed as much."], "members": [{"member": "1 × (O replaced by NH) on each face", "r²SCAN+rVV10": 1.784, "r²SCAN": 1.607, "PBEsol": 1.448, "LDA": 1.642, "one-shot HSE06": 1.429, "HSE06": 1.444}, {"member": "1 × (3 O replaced by 2 N) on each face", "note": "A film that we count as having left this phase is 0.36 J/m² lower in r²SCAN+rVV10. Any faces with which it leaves its phase are passed over, so its faces needn't be those that it has at other thicknesses.", "r²SCAN+rVV10": 3.969, "r²SCAN": 3.79, "PBEsol": 3.435, "LDA": 3.866, "one-shot HSE06": 3.602, "HSE06": 3.621}], "agreement": {"margin": 0.02, "all methods": {"on_each_member's_sign": {"agree": 2, "disagree": 0}, "on_each_pair's_order": {"agree": 1, "disagree": 0}}, "r²SCAN against r²SCAN+rVV10": {"on_each_member's_sign": {"agree": 2, "disagree": 0}, "on_each_pair's_order": {"agree": 1, "disagree": 0}, "mean_difference": -0.178, "mean_absolute_difference_as_percent_of_the_mean_size": 6.2, "mean_absolute_difference_in_changes_between_members_as_percent_of_their_mean_size": 0.1}, "PBEsol against r²SCAN+rVV10": {"on_each_member's_sign": {"agree": 2, "disagree": 0}, "on_each_pair's_order": {"agree": 1, "disagree": 0}, "mean_difference": -0.435, "mean_absolute_difference_as_percent_of_the_mean_size": 15.1, "mean_absolute_difference_in_changes_between_members_as_percent_of_their_mean_size": 9.1}, "LDA against r²SCAN+rVV10": {"on_each_member's_sign": {"agree": 2, "disagree": 0}, "on_each_pair's_order": {"agree": 1, "disagree": 0}, "mean_difference": -0.122, "mean_absolute_difference_as_percent_of_the_mean_size": 4.3, "mean_absolute_difference_in_changes_between_members_as_percent_of_their_mean_size": 1.8}, "one-shot HSE06 against r²SCAN+rVV10": {"on_each_member's_sign": {"agree": 2, "disagree": 0}, "on_each_pair's_order": {"agree": 1, "disagree": 0}, "mean_difference": -0.361, "mean_absolute_difference_as_percent_of_the_mean_size": 12.5, "mean_absolute_difference_in_changes_between_members_as_percent_of_their_mean_size": 0.5}, "HSE06 against r²SCAN+rVV10": {"on_each_member's_sign": {"agree": 2, "disagree": 0}, "on_each_pair's_order": {"agree": 1, "disagree": 0}, "mean_difference": -0.344, "mean_absolute_difference_as_percent_of_the_mean_size": 12.0, "mean_absolute_difference_in_changes_between_members_as_percent_of_their_mean_size": 0.4}}}, {"quantity": "the film's energy over the compound's usual crystal, against free NH3 and H2O at 0 K, in meV per cation", "methods_and_checks": ["Single points, in VASP unless another code is named, on r²SCAN+rVV10 structures that the learned potential PET-MAD searched, at 0 K with static nuclei. One-shot HSE06 is HSE06's energy and levels on r²SCAN+rVV10's orbitals, without self-consistency. It hasn't been checked against measurements. A search with twice the effort, from another seed, found a lower form, by over 0.02 J/m², in 3 of 34 films with an ending or moved ions that keep their phase. The largest gain was 0.09 J/m², or 8% of their mean surface energy. The records give the forms so found, but a film with no such start may have missed as much."], "members": [{"member": "1 × (O replaced by NH) on each face", "r²SCAN+rVV10": 536.6, "r²SCAN": 444.8, "PBEsol": 375.9, "LDA": 462.1, "one-shot HSE06": 342.8, "HSE06": 346.2}, {"member": "1 × (3 O replaced by 2 N) on each face", "note": "A film that we count as having left this phase is 0.36 J/m² lower in r²SCAN+rVV10. Any faces with which it leaves its phase are passed over, so its faces needn't be those that it has at other thicknesses.", "r²SCAN+rVV10": 1199.6, "r²SCAN": 1106.8, "PBEsol": 978.3, "LDA": 1136.5, "one-shot HSE06": 1001.8, "HSE06": 1006.6}], "agreement": {"margin": 3.0, "all methods": {"on_each_member's_sign": {"agree": 2, "disagree": 0}, "on_each_pair's_order": {"agree": 1, "disagree": 0}}, "r²SCAN against r²SCAN+rVV10": {"on_each_member's_sign": {"agree": 2, "disagree": 0}, "on_each_pair's_order": {"agree": 1, "disagree": 0}, "mean_difference": -92.3, "mean_absolute_difference_as_percent_of_the_mean_size": 10.6, "mean_absolute_difference_in_changes_between_members_as_percent_of_their_mean_size": 0.2}, "PBEsol against r²SCAN+rVV10": {"on_each_member's_sign": {"agree": 2, "disagree": 0}, "on_each_pair's_order": {"agree": 1, "disagree": 0}, "mean_difference": -191.0, "mean_absolute_difference_as_percent_of_the_mean_size": 22.0, "mean_absolute_difference_in_changes_between_members_as_percent_of_their_mean_size": 9.1}, "LDA against r²SCAN+rVV10": {"on_each_member's_sign": {"agree": 2, "disagree": 0}, "on_each_pair's_order": {"agree": 1, "disagree": 0}, "mean_difference": -68.8, "mean_absolute_difference_as_percent_of_the_mean_size": 7.9, "mean_absolute_difference_in_changes_between_members_as_percent_of_their_mean_size": 1.7}, "one-shot HSE06 against r²SCAN+rVV10": {"on_each_member's_sign": {"agree": 2, "disagree": 0}, "on_each_pair's_order": {"agree": 1, "disagree": 0}, "mean_difference": -196.0, "mean_absolute_difference_as_percent_of_the_mean_size": 22.6, "mean_absolute_difference_in_changes_between_members_as_percent_of_their_mean_size": 0.6}, "HSE06 against r²SCAN+rVV10": {"on_each_member's_sign": {"agree": 2, "disagree": 0}, "on_each_pair's_order": {"agree": 1, "disagree": 0}, "mean_difference": -192.0, "mean_absolute_difference_as_percent_of_the_mean_size": 22.1, "mean_absolute_difference_in_changes_between_members_as_percent_of_their_mean_size": 0.4}}}]}